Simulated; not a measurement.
{"formula": "Ti4Co8Ga3Ge", "space_group": "R-3m", "property": "magnetic moments under pressure", "method": {"name": "r²SCAN, from cells of slightly less and more volume with the shape and atoms relaxed, at 0 K", "program": "dft", "known_error": "In our tests of r²SCAN on three strongly magnetic metals, the net moment's fall with pressure was within 12% of the measured one in two of them, but three times too small in YFe₂, and in 29 crystals whose d ln m/d ln V was 1 or more, another meta-GGA found no magnetic order in half, and typically differed by a factor of two in the rest."}, "notes": ["The remaining notes are on the crystal's structure and ground state.", "r²SCAN puts the magnetic metals Cr, Fe and Co too low in energy beside many of their compounds, so one that has been made can seem unstable, most of all where that element is among its competing phases.", "r²SCAN can give a metal moments that are too large, or that the real one lacks, and can choose the wrong order."], "caution": "The crystal's structure or ground state is in some doubt; see the notes after the results.", "values": {"log_moment_slope_with_log_volume": 1.98, "hydrostatic_bulk_modulus_GPa": 182}, "structure": {"cell": {"a": 4.109, "c": 40.256}, "sites": [["Ti", "6c", 0, 0, 0.1245], ["Ti", "6c", 0, 0, 0.3749], ["Co", "6c", 0, 0, 0.0625], ["Co", "6c", 0, 0, 0.1871], ["Co", "6c", 0, 0, 0.3126], ["Co", "6c", 0, 0, 0.438], ["Ga", "3a", 0, 0, 0], ["Ga", "6c", 0, 0, 0.2501], ["Ge", "3b", 0, 0, 0.5]], "relaxed_in": "r²SCAN", "starting_structure": "a guess, made by putting other elements into another crystal's structure, and relaxing or resizing it with learned potentials"}, "ground_state": {"method": "r²SCAN", "program": "dft", "energy_above_hull_meV_per_atom": 10, "magnetic_order": "antiferromagnetic", "kind_of_order_is_decided_in_this_method": false}, "notes_on_the_results": {"notes": ["With 2% less and more volume (steps of 0.02 in ln V), and the shape and atoms relaxed, in the same magnetic order, the pressure changes by +3.81 and −3.45 GPa, which is a bulk modulus of 182 GPa. Each 1% of volume changes a by 0.33% and c by 0.34%.", "The integral of the spin density's size, which is 0.68 μB per atom, changes by −3.86% when squeezed and by +4.04% when stretched, so d ln m/d ln V is 1.98.", "The remaining notes are on the crystal's structure and ground state.", "The magnetic order is undecided, since the lowest states are too close to rank with confidence.", "In its magnetic order, a distortion strains the crystal by up to 1.2% and shifts atoms by up to 0.02 Å, which is averaged out in the structure that is given."]}, "run_times": {"this_property": ["r²SCAN relaxation in a fixed cell, 7 runs (64 atoms, 108 k-points, spin-polarised): from 95 s (1 step) to 11 min (3 steps) on 16 vCPUs, summing to 40 min."]}}